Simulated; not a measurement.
{"material": "amorphous SiO₂/largely crystalline HfO₂ with an oxide layer of 50% Eu and 50% Rb", "family": "dipole layers between amorphous silica and largely crystalline hafnia", "design": {"dopant": "Eu", "codopant": "Rb", "share": 50}, "added_cations_1e14_per_cm2": {"Eu": 3.63, "Rb": 3.63}, "method": "Learned potentials made this structure. NEP89 quenched the two films, and PET-MAD relaxed them, and then, with every mass set to 25 u, melted the middle of the stack at 5000 K, held it at 3200 K for 4.5 ps, cooled it to 1400 K in 9 ps and then to 100 K, and relaxed it. r²SCAN in VASP at 420 eV (PAW, Γ point, dipole correction) then relaxed it for up to 12 steps, towards 0.12 eV/Å. Atoms tagged 0 stayed where the potentials put them, and those tagged 2 moved as one body. A threshold shift is the vacuum step of a blank, which is the same stack with a layer of HfO₂, less this stack's. The learned potential is poor for open 4f shells, so it melted Y in place of Eu, and only the DFT relaxation tells the two apart. There Eu is trivalent, with its 4f electrons held in the core, so their levels are left out of the gap. Our DFT code has no PAW file of Eu, Gd or Yb with 4f in the core, so VASP calculated these cells. The undoped ones are our DFT code's.", "check_against_measurements": "This method missed its check: for six elements, differences between mean shifts were 0.32 V off, where 0.25 was allowed and predicting no change gives 0.44. That supports a large change's direction, and not its size. The other quantities are unchecked. No measured shift was compared for Eu. No measured shift was compared for Rb.", "limits": "There is no silicon channel, gate metal or fixed charge, and the layer was put at the interface by hand. The potentials have no explicit long-range electrostatics. PET-MAD's energies favour large dipoles more than r²SCAN's do, so it probably exaggerates differences between layers. The slab's free faces can set its gap. The melt's height is fixed by an assumed volume for each oxide, which the added thickness mostly repeats.", "note": "This is one small glass. Its step scatters from glass to glass by 0.6 to 1.2 V, depending on the layer, so only the mean of many is a prediction. A state's shares are of its weight inside VASP's PAW spheres, and another division would give other shares.", "zero_of_the_shifts": "The blank only adds HfO₂ to HfO₂, which should shift nothing, yet its vacuum step lies 0.26 ± 0.05 V from that of the stack with no layer, for an unknown cause. So the zero of these shifts is unsure by about that much, and those from the blank were mostly more negative than the measured ones.", "threshold_shift_of_all_cells_V": {"mean": -1.35, "standard_error": 0.097, "cells": 124, "mean_from_the_stack_with_no_layer": -1.085}, "r2SCAN": {"vacuum_step_hafnia_less_silica_eV": -1.851, "slab_gap_eV": 3.673, "highest_filled_state_shares": {"O": 0.98, "Si": 0.01, "Hf": 0.0, "Rb": 0.0, "Eu": 0.01}, "lowest_empty_state_shares": {"O": 0.14, "Si": 0.0, "Hf": 0.84, "Rb": 0.0, "Eu": 0.01}, "threshold_shift_V": 0.853, "largest_force_left_eV_per_angstrom": 0.161, "dopants": {"Eu": {"effective_coordination_number": 5.7, "oxygen_bond_angstrom": 2.322, "share_of_its_oxygens_on_Si": 0.56, "share_of_its_oxygens_on_Hf": 0.44}, "Rb": {"effective_coordination_number": 5.78, "oxygen_bond_angstrom": 3.019, "share_of_its_oxygens_on_Si": 0.81, "share_of_its_oxygens_on_Hf": 0.38}}, "Si_O_Si_bridges": 40, "oxygens_on_one_Si": 16, "O_O_bonds": 0}, "structure_from_the_learned_potentials": {"cell_angstrom": [10.5, 10.5, 30.0], "elements": "O O Si Si Si Si O Si O O O Si O O O O O O O O Si Si Si Si O O O O O O O Si O O O O O O Si O Si O O O Si Si Si Si O O Si Si Si O O O Si O O O O O O Si Si Si O O O O O O Hf O O O Hf O Hf O O Hf Hf O Hf O O O O Hf O Hf Hf O O O O O O O O O O O O O O O O Hf O O Hf Hf O Hf O O O O Hf Hf Hf O Hf Hf Hf Hf O O O O O O Hf O O O O Hf Hf O O Hf Rb O Rb Rb O Eu Eu Rb O Eu O O Eu O O O", "tags": "0100001111100111010100100100001000100110110110111110111110110001001100001121112222212221222111221122212121111112122221121212122112112221121121211111111111111111", "positions_angstrom": [[1.488, 1.186, 7.233], [3.976, 1.408, 10.425], [5.208, 3.607, 6.577], [2.001, 6.512, 8.798], [0.108, 1.765, 7.927], [2.524, 10.424, 7.007], [7.996, 1.583, 9.821], [6.394, 9.85, 12.532], [2.338, 4.432, 11.93], [2.963, 1.358, 12.902], [5.45, 0.726, 12.588], [10.142, 4.735, 8.227], [2.964, 9.984, 8.526], [0.945, 6.977, 15.312], [4.164, 9.35, 10.447], [8.899, 2.478, 16.889], [0.076, 7.246, 5.433], [0.563, 4.473, 16.391], [6.92, 10.474, 6.446], [3.878, 7.71, 14.751], [5.449, 0.636, 6.779], [6.545, 5.991, 6.719], [3.902, 4.698, 11.789], [3.738, 6.014, 6.442], [5.057, 3.62, 8.193], [6.729, 3.871, 10.171], [7.717, 6.801, 5.963], [5.443, 2.107, 6.1], [2.614, 6.814, 5.609], [1.752, 9.341, 6.075], [2.285, 7.31, 10.156], [5.653, 4.68, 9.257], [9.348, 0.839, 7.418], [1.266, 7.563, 7.802], [6.903, 9.854, 10.966], [9.539, 5.99, 7.407], [3.376, 6.123, 8.027], [2.92, 8.198, 12.427], [8.207, 3.199, 10.307], [9.103, 8.836, 6.548], [4.237, 7.556, 13.157], [0.408, 1.519, 9.502], [10.342, 3.314, 7.447], [7.565, 9.906, 13.573], [2.091, 1.061, 14.24], [9.23, 7.217, 6.363], [4.271, 1.69, 12.023], [7.966, 1.189, 17.198], [4.505, 5.128, 10.322], [9.124, 4.219, 9.377], [0.383, 0.477, 10.785], [4.172, 0.146, 9.404], [2.718, 8.704, 10.889], [8.868, 3.268, 11.75], [10.271, 5.074, 13.9], [1.528, 9.792, 10.822], [10.42, 5.634, 15.393], [7.96, 9.428, 8.643], [0.416, 1.322, 12.102], [9.515, 10.082, 10.624], [6.523, 4.466, 6.151], [3.907, 4.44, 6.014], [3.986, 0.092, 6.26], [8.051, 10.429, 9.997], [1.427, 7.761, 6.185], [8.323, 10.082, 7.216], [4.66, 3.273, 12.253], [4.38, 5.955, 12.803], [5.176, 6.732, 6.252], [1.083, 5.178, 8.838], [6.45, 5.825, 8.369], [5.37, 0.556, 8.399], [7.416, 6.984, 20.379], [0.689, 0.679, 18.763], [7.557, 4.313, 22.744], [4.131, 0.594, 18.835], [7.626, 2.241, 20.481], [0.375, 3.312, 18.862], [7.558, 8.094, 24.123], [0.562, 6.847, 22.542], [4.058, 4.319, 22.754], [5.808, 5.43, 23.028], [4.056, 8.097, 24.129], [6.526, 0.964, 16.525], [5.808, 0.186, 23.036], [0.558, 4.318, 22.754], [9.307, 1.548, 24.516], [7.699, 3.699, 19.131], [2.307, 1.553, 24.523], [4.057, 2.849, 24.147], [5.808, 1.55, 24.514], [0.683, 6.962, 20.42], [5.84, 9.684, 19.451], [2.374, 3.003, 20.492], [2.308, 9.245, 24.56], [2.308, 3.998, 24.567], [9.362, 0.431, 20.811], [4.246, 8.561, 18.912], [9.304, 3.993, 24.565], [0.56, 9.572, 22.744], [4.05, 1.6, 22.56], [9.364, 2.976, 20.979], [2.306, 6.803, 24.507], [7.181, 6.151, 18.579], [7.556, 1.595, 22.558], [7.723, 8.778, 19.291], [7.591, 0.95, 18.868], [5.823, 5.69, 20.846], [9.075, 6.047, 16.197], [2.159, 4.436, 19.028], [5.777, 8.233, 20.817], [4.046, 6.848, 22.543], [9.4, 9.982, 19.01], [0.56, 8.095, 24.128], [5.81, 9.241, 24.555], [2.308, 0.191, 23.041], [7.558, 9.568, 22.737], [3.968, 5.569, 18.886], [5.776, 0.502, 20.93], [4.056, 9.572, 22.744], [2.142, 8.515, 15.4], [0.557, 2.848, 24.148], [2.319, 9.632, 19.126], [9.309, 6.798, 24.496], [0.494, 1.966, 20.435], [9.308, 5.429, 23.028], [2.307, 5.435, 23.032], [4.078, 7.006, 20.378], [2.772, 3.11, 17.655], [5.811, 3.995, 24.566], [2.316, 0.422, 20.865], [2.393, 8.173, 20.543], [5.806, 6.801, 24.494], [0.559, 1.6, 22.561], [7.558, 2.846, 24.144], [2.304, 5.666, 20.888], [9.276, 6.211, 20.736], [9.306, 9.238, 24.553], [0.996, 2.242, 14.525], [5.878, 4.579, 18.796], [9.309, 0.185, 23.037], [1.494, 10.026, 14.306], [7.556, 6.842, 22.54], [3.974, 1.768, 20.521], [7.234, 8.255, 15.83], [0.279, 8.623, 19.326], [7.549, 2.309, 13.987], [3.369, 4.877, 15.341], [2.158, 9.173, 17.199], [4.522, 1.845, 16.958], [9.291, 4.806, 18.023], [9.847, 8.452, 12.912], [8.963, 10.378, 17.078], [0.777, 2.31, 16.807], [5.482, 3.771, 17.088], [3.066, 1.168, 15.551], [0.43, 3.462, 12.586], [5.502, 2.991, 20.125], [5.533, 8.446, 12.797], [0.758, 5.89, 18.766]]}, "structure_after_r2SCAN": {"cell_angstrom": [10.5, 10.5, 30.0], "elements": "O O Si Si Si Si O Si O O O Si O O O O O O O O Si Si Si Si O O O O O O O Si O O O O O O Si O Si O O O Si Si Si Si O O Si Si Si O O O Si O O O O O O Si Si Si O O O O O O Hf O O O Hf O Hf O O Hf Hf O Hf O O O O Hf O Hf Hf O O O O O O O O O O O O O O O O Hf O O Hf Hf O Hf O O O O Hf Hf Hf O Hf Hf Hf Hf O O O O O O Hf O O O O Hf Hf O O Hf Rb O Rb Rb O Eu Eu Rb O Eu O O Eu O O O", "tags": "0100001111100111010100100100001000100110110110111110111110110001001100001121112222212221222111221122212121111112122221121212122112112221121121211111111111111111", "positions_angstrom": [[1.488, 1.186, 7.233], [3.989, 1.404, 10.438], [5.208, 3.607, 6.577], [2.001, 6.512, 8.798], [0.108, 1.765, 7.927], [2.524, 10.424, 7.007], [7.996, 1.591, 9.784], [6.42, 9.895, 12.537], [2.384, 4.528, 11.912], [2.987, 1.45, 12.916], [5.47, 0.769, 12.612], [10.142, 4.735, 8.227], [2.964, 9.984, 8.526], [0.993, 7.083, 15.268], [4.172, 9.339, 10.431], [8.981, 2.628, 16.922], [0.076, 7.246, 5.433], [0.671, 4.593, 16.332], [6.92, 10.474, 6.446], [3.907, 7.777, 14.755], [5.449, 0.636, 6.779], [6.545, 5.991, 6.719], [3.95, 4.756, 11.789], [3.738, 6.014, 6.442], [5.057, 3.62, 8.193], [6.725, 3.866, 10.159], [7.717, 6.801, 5.963], [5.443, 2.107, 6.1], [2.614, 6.814, 5.609], [1.752, 9.341, 6.075], [2.288, 7.302, 10.16], [5.653, 4.68, 9.257], [9.348, 0.839, 7.418], [1.266, 7.563, 7.802], [6.902, 9.904, 10.967], [9.539, 5.99, 7.407], [3.376, 6.123, 8.027], [2.941, 8.21, 12.425], [8.195, 3.194, 10.284], [9.103, 8.836, 6.548], [4.27, 7.603, 13.162], [0.411, 1.524, 9.504], [10.342, 3.314, 7.447], [7.607, 9.936, 13.565], [2.039, 1.158, 14.197], [9.23, 7.217, 6.363], [4.298, 1.734, 12.023], [8.08, 1.319, 17.215], [4.538, 5.182, 10.32], [9.127, 4.225, 9.38], [0.397, 0.471, 10.781], [4.172, 0.146, 9.404], [2.728, 8.699, 10.881], [8.835, 3.257, 11.736], [10.312, 5.195, 13.849], [1.53, 9.775, 10.805], [10.486, 5.733, 15.347], [7.96, 9.428, 8.643], [0.468, 1.307, 12.103], [9.517, 10.099, 10.616], [6.523, 4.466, 6.151], [3.907, 4.44, 6.014], [3.986, 0.092, 6.26], [8.054, 10.442, 9.987], [1.427, 7.761, 6.185], [8.323, 10.082, 7.216], [4.687, 3.319, 12.227], [4.443, 6.005, 12.807], [5.176, 6.732, 6.252], [1.083, 5.178, 8.838], [6.45, 5.825, 8.369], [5.37, 0.556, 8.399], [7.508, 7.134, 20.361], [0.798, 0.798, 18.777], [7.654, 4.49, 22.72], [4.218, 0.707, 18.831], [7.696, 2.388, 20.468], [0.513, 3.452, 18.88], [7.655, 8.271, 24.099], [0.66, 7.025, 22.518], [4.155, 4.496, 22.73], [5.905, 5.607, 23.003], [4.153, 8.274, 24.105], [6.658, 1.056, 16.518], [5.905, 0.363, 23.012], [0.655, 4.495, 22.729], [9.404, 1.726, 24.492], [7.744, 3.854, 19.168], [2.404, 1.73, 24.499], [4.154, 3.026, 24.123], [5.905, 1.728, 24.49], [0.782, 7.099, 20.395], [5.942, 9.813, 19.458], [2.467, 3.135, 20.527], [2.405, 9.423, 24.536], [2.405, 4.175, 24.542], [9.475, 0.552, 20.816], [4.362, 8.694, 18.911], [9.401, 4.171, 24.541], [0.658, 9.749, 22.72], [4.147, 1.777, 22.536], [9.449, 3.086, 20.933], [2.403, 6.98, 24.483], [7.231, 6.308, 18.582], [7.653, 1.773, 22.534], [7.832, 8.924, 19.31], [7.704, 1.087, 18.877], [5.92, 5.851, 20.847], [9.145, 6.148, 16.155], [2.272, 4.566, 19.073], [5.873, 8.382, 20.812], [4.143, 7.025, 22.519], [9.512, 10.116, 19.026], [0.657, 8.273, 24.104], [5.907, 9.418, 24.531], [2.405, 0.368, 23.017], [7.655, 9.745, 22.713], [4.063, 5.715, 18.903], [5.87, 0.656, 20.91], [4.153, 9.75, 22.72], [2.185, 8.597, 15.391], [0.654, 3.026, 24.124], [2.42, 9.759, 19.105], [9.406, 6.976, 24.471], [0.595, 2.103, 20.428], [9.405, 5.606, 23.003], [2.404, 5.613, 23.008], [4.179, 7.159, 20.365], [2.912, 3.248, 17.718], [5.908, 4.172, 24.542], [2.42, 0.551, 20.856], [2.49, 8.302, 20.501], [5.903, 6.978, 24.47], [0.656, 1.778, 22.537], [7.655, 3.024, 24.12], [2.4, 5.818, 20.893], [9.369, 6.364, 20.71], [9.403, 9.416, 24.529], [0.897, 2.299, 14.453], [5.944, 4.728, 18.788], [9.406, 0.362, 23.012], [1.544, 10.095, 14.302], [7.653, 7.019, 22.516], [4.054, 1.896, 20.505], [7.353, 8.323, 15.856], [0.371, 8.754, 19.326], [7.771, 2.242, 14.014], [3.439, 4.998, 15.365], [2.26, 9.26, 17.188], [4.611, 1.949, 16.903], [9.385, 4.929, 18.028], [9.85, 8.32, 12.828], [9.101, 10.526, 17.092], [0.912, 2.395, 16.789], [5.586, 3.914, 17.082], [2.95, 1.386, 15.562], [0.446, 3.538, 12.502], [5.538, 3.139, 20.09], [5.55, 8.505, 12.798], [0.898, 6.03, 18.759]]}, "run_times": ["melt and quench of 2 cells with the learned potential PET-MAD, 64 runs (160 atoms): 1,997 to 6,272 s each on 4 vCPUs (AMD EPYC, Intel Xeon).", "r²SCAN relaxation in VASP, 124 runs (160 atoms): 859 to 5,820 s each on 16 vCPUs (AMD EPYC, Intel Xeon).", "HSE06 single point in VASP, 4 runs (160 atoms): 1,174 to 1,704 s each on 16 vCPUs (AMD EPYC).", "r²SCAN relaxation in VASP, with no result as it passed its time limit: 24,004 s on 16 vCPUs (AMD EPYC)."]}